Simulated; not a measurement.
{"formula": "Sc6Cu2Zn", "space_group": "Immm", "property": "relaxed structure and formation energy", "method": {"name": "r²SCAN", "program": "dft", "known_error": "On alloys and other crystals with few anions or none in our tests, it missed measured formation enthalpies by 0.05 eV per atom and volumes by 1.5% on average. Its competing phases and elements may have used any of our builds. Put on one zero, their energies agreed within 0.13 meV per atom in nine of ten, but about one magnetic run in fifty ended in another state."}, "notes": ["A learned potential took the relaxation's first steps, and DFT finished it. No distortion of lower symmetry was looked for, except any that an order of spins or orbitals brings, so the crystal may be unstable against one.", "The hull is built from a list of measured and predicted phases of these elements, in the same method. Most of those were relaxed by a learned potential and then loosely by DFT, which in a few left the potential's cell as it was.", "In our tests the cohesive energies of 22 transition metals missed by 0.4 eV per atom on average, and a compound carries its elements' errors in proportion.", "The states at the Fermi level are averaged over about 0.1 eV.", "A label such as Sc1 counts that element's sites, in the structure's order.", "The formation energy is relative to hcp Sc (ferromagnetic in r²SCAN, unlike the real metal; the moments lower that metal by about 40 meV per Sc atom), fcc Cu and hcp Zn.", "Our list of phases has no other structure of this formula, so none was compared."], "structure": {"cell": {"a": 8.837, "b": 8.971, "c": 9.187}, "sites": [["Sc", "8l", 0, 0.2148, 0.1758], ["Sc", "8m", 0.2998, 0, 0.2394], ["Sc", "8n", 0.3184, 0.276, 0], ["Cu", "4e", 0.1406, 0, 0], ["Cu", "4i", 0, 0, 0.3715], ["Zn", "2b", 0, 0.5, 0.5], ["Zn", "2d", 0.5, 0, 0.5]], "relaxed_in": "r²SCAN", "before_relaxation": {"source": "a calculated one from the Alexandria database", "space_group": "Immm", "cell": {"a": 8.829, "b": 9.045, "c": 9.208}, "sites": [["Sc", "8l", 0, 0.2172, 0.1767], ["Sc", "8m", 0.2996, 0, 0.2422], ["Sc", "8n", 0.3189, 0.2732, 0], ["Cu", "4e", 0.1416, 0, 0], ["Cu", "4i", 0, 0, 0.3704], ["Zn", "2b", 0, 0.5, 0.5], ["Zn", "2d", 0.5, 0, 0.5]]}}, "values": {"formation_energy_eV_per_atom": -0.196, "energy_above_hull_meV_per_atom": 40, "cohesive_energy_eV_per_atom": 3.91, "band_gap_eV": 0.0, "states_at_fermi_level_per_eV_per_atom": 0.76, "unenhanced_sommerfeld_coefficient_mJ_per_K2_per_mol_of_atoms": 1.8, "density_g_per_cm3": 4.22, "volume_Å3_per_atom": 20.23, "magnetic_order": "none", "dimensions_of_bonding": 3, "is_polar": false, "nearest_neighbours_Å": {"Cu–Cu": 2.36, "Sc–Cu": 2.61, "Sc–Zn": 2.82}, "neighbours": {"Sc1": "3 Cu (1 at 2.64 and 2 at 2.81 Å), 1 Zn at 3.03 Å and 9 Sc at 3.21 to 3.38 Å", "Sc2": "2 Cu at 2.61 and 2.91 Å, 2 Zn at 2.82 and 2.98 Å and 9 Sc at 3.21 to 3.54 Å", "Sc3": "3 Cu (2 at 2.83 and 1 at 2.93 Å), 2 Zn at 2.95 and 3.46 Å and 9 Sc at 3.21 to 3.38 Å", "Cu1": "1 Cu at 2.49 Å, 8 Sc (2 at 2.61, 4 at 2.81 and 2 at 2.93 Å) and 1 Zn at 3.18 Å", "Cu2": "1 Cu at 2.36 Å and 8 Sc (2 at 2.64, 4 at 2.83 and 2 at 2.91 Å)", "Zn1": "8 Sc (4 at 2.82 and 4 at 2.95 Å) and 2 Cu at 3.18 Å", "Zn2": "12 Sc (4 at 2.98, 4 at 3.03 and 4 at 3.46 Å) [icosahedron]"}, "lowest_mixture_of_other_formulas": [{"formula": "Sc2Cu", "space_group": "Pnma", "share_of_atoms": 0.667, "formation_energy_eV_per_atom": -0.205, "structure_is_by_analogy": true}, {"formula": "Sc2Zn", "space_group": "Pnma", "share_of_atoms": 0.333, "formation_energy_eV_per_atom": -0.295, "structure_is_from": "OQMD"}], "energy_above_that_mixture_meV_per_atom": 40}, "notes_on_the_results": {"notes": ["No lower state came from starting with parallel or opposed spins."]}, "run_times": {"relaxation_and_ground_state": ["The learned potential PET-MAD, first guess at the structure, which DFT may not use (18 atoms): 12 s on 4 vCPUs (Intel Xeon).", "r²SCAN single point, 3 runs (18 atoms): from 15 s (144 k-points, light settings) to 29 s (3×3×3 k-mesh, spin-polarised) on 4 vCPUs (AMD EPYC), summing to 63 s.", "r²SCAN single point, 9 runs: from 12 s (18 atoms, 5×5×5 k-mesh, spin-polarised, light settings) to 53 s (36 atoms, 72 k-points, spin-polarised, light settings) on 16 vCPUs, summing to 3.9 min.", "r²SCAN relaxation (18 atoms, 108 k-points, 5 steps): 19 s on 16 vCPUs (AMD EPYC).", "r²SCAN single point with band energies (18 atoms, 5×5×5 k-mesh, bands at 102 k-points): 21 s on 16 vCPUs (AMD EPYC).", "Together these used 78 vCPU-minutes."]}}